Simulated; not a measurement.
{"formula": "MgHf3Ru4", "space_group": "P4/mmm", "property": "orbital make-up of the electronic states", "method": {"name": "r²SCAN, with Löwdin's projections of the states", "program": "our DFT code", "known_error": "In our tests on 61 crystals, our DFT code and VASP agreed within 0.05 eV on a centre and 1 point on a share nine times in ten, but another choice of orbitals often changes a share by 10 to 60% of itself, and typically moves a centre by 0.1 eV, or by 0.3 for an early metal's d and 0.7 for a metal's p."}, "notes": ["Our DFT code projects the states on free atoms' orbitals, made orthogonal by Löwdin's method, and our own script averages over energy, so counts and shares are approximate.", "A shell's centre is the mean energy of the middle 80% of its filled states, over all its element's atoms, and its marks are the means around their 10% and 90% points. Its count includes its share of the bonds, so a formally empty shell has one too.", "Energies are from the Fermi level, and states are counted down to −12 eV, or −17 for Hf 5d. A shell may have gaps between its marks, so its centre is a mean and needn't be a level. Weight in a distant band can pull a mark far out, and the centre too.", "Densities of states are of both spins, and are converged to about 5%, except beside narrow peaks and in dips. Those at the Fermi level are averaged over about 0.1 eV, so beside a steep edge they take in its tail.", "The rest of the states lies in shells that aren't named, such as most elements' outer s, or in no orbital, as between the atoms. Most metals' empty p shells aren't projected on, so their neighbours' counts and shares take in part of that weight.", "These states are calculated without spin–orbit coupling, which would split Hf 5d."], "values": {"filled_shells": {"Hf 5d": {"electrons_per_atom": 2.9, "centre_eV": -2.53, "lower_mark_eV": -4.2, "upper_mark_eV": -0.8}, "Ru 4d": {"electrons_per_atom": 7.5, "centre_eV": -2.05, "lower_mark_eV": -3.8, "upper_mark_eV": -0.6}}, "states_at_the_fermi_level_per_eV_per_atom": 0.41, "mean_states_per_eV_per_atom_in_ranges_from_the_fermi_level": {"−1.5 to 0 eV": 1.15, "−0.3 to 0 eV": 0.54, "0 to 0.3 eV": 0.34, "0 to 1.5 eV": 0.27}, "shares_at_the_fermi_level_percent": {"Ru 4d": 47, "Hf 5d": 25, "the rest": 27}, "states_at_the_fermi_level_per_eV_per_atom_of_its_element": {"Hf 5d": 0.27, "Ru 4d": 0.38}}, "structure": {"cell": {"a": 3.216, "c": 12.689}, "sites": [["Mg", "1a", 0, 0, 0], ["Hf", "1b", 0, 0, 0.5], ["Hf", "2g", 0, 0, 0.2418], ["Ru", "2h", 0.5, 0.5, 0.1258], ["Ru", "2h", 0.5, 0.5, 0.3747]], "relaxed_in": "r²SCAN", "starting_structure": "a calculated one from the Alexandria database"}, "ground_state": {"method": "r²SCAN", "program": "our DFT code", "energy_above_hull_meV_per_atom": 36, "magnetic_order": "none"}, "notes_on_the_results": {"notes": ["Within 1.5 eV of the Fermi level the density of states, per eV and atom and averaged over about 0.1 eV, is highest (1.53) at −1.40 eV. Within 1.5 eV of the Fermi level it is lowest (0.17) at +0.90 eV."]}, "run_times": {"this_property": ["Our DFT code, r²SCAN single point with density of states (8 atoms, 363 k-points, 2,400-point k-mesh for the density of states): 17 s on 16 vCPUs (AMD EPYC)."]}}